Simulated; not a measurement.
{"formula": "CaZn6Ge2", "space_group": "P4/mmm", "property": "electric field gradients and quadrupole couplings", "method": {"name": "r²SCAN", "program": "dft", "known_error": "In our tests on 74 crystals, 83 quadrupole couplings of various elements lay typically 10% from the measured ones, and within 25% four times in five, though small ones can be far off."}, "notes": ["The gradients are for atoms at rest. Vzz is the tensor's principal value of largest size. A coupling is the size of eQVzz/h, for the isotope's tabulated quadrupole moment Q (Stone, IAEA, INDC(NDS)-0833, 2021). A site's number counts its element's sites in the structure's order."], "caution": "Some of these results are doubtful; see the notes after them.", "structure": {"cell": {"a": 4.058, "c": 9.261}, "sites": [["Ca", "1a", 0, 0, 0], ["Zn", "1b", 0, 0, 0.5], ["Zn", "1d", 0.5, 0.5, 0.5], ["Zn", "4i", 0, 0.5, 0.3081], ["Ge", "2h", 0.5, 0.5, 0.1405]], "relaxed_in": "r²SCAN", "starting_structure": "a calculated one from the Alexandria database"}, "values": {"sites": {"Ca": {"Vzz_1e21_V_per_m2": 0.97, "asymmetry": 0.0, "isotope": "43Ca", "quadrupole_coupling_size_MHz": 0.959, "highest_NQR_line_MHz": 0.205}, "Zn1": {"Vzz_1e21_V_per_m2": -2.21, "asymmetry": 0.0, "Vzz_axis": "along c", "isotope": "67Zn", "quadrupole_coupling_size_MHz": 6.52, "highest_NQR_line_MHz": 1.96}, "Zn2": {"Vzz_1e21_V_per_m2": 0.49, "asymmetry": 0.0, "Vzz_axis": "along c", "isotope": "67Zn", "quadrupole_coupling_size_MHz": 1.45, "highest_NQR_line_MHz": 0.436}, "Zn3": {"Vzz_1e21_V_per_m2": 2.25, "asymmetry": 0.53, "Vzz_axis": "at right angles to c", "isotope": "67Zn", "quadrupole_coupling_size_MHz": 6.62, "highest_NQR_line_MHz": 1.89}, "Ge": {"Vzz_1e21_V_per_m2": 9.67, "asymmetry": 0.0, "isotope": "73Ge", "quadrupole_coupling_size_MHz": 45.8, "highest_NQR_line_MHz": 7.64}}}, "ground_state": {"method": "r²SCAN", "program": "dft", "energy_above_hull_meV_per_atom": 73, "magnetic_order": "none"}, "notes_on_the_results": {"notes": ["At Ca and Ge, a coarser mesh of k-points may change the gradient by up to a quarter, or by 0.04 × 10²¹ V/m² where it is small."]}, "run_times": {"this_property": ["r²SCAN single point with electric field gradients (9 atoms, 2,700 k-points): 16 s on 16 vCPUs (AMD EPYC).", "r²SCAN single point with electric field gradients (9 atoms, 1,210 k-points): 27 s on 4 vCPUs (AMD EPYC).", "Together these used 6.1 vCPU-minutes."]}}